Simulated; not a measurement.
{"formula": "Tc2O5F4", "space_group": "P2_1/c", "property": "Bader charges", "method": {"name": "r²SCAN+rVV10, with Bader's analysis of the density", "program": "our DFT code", "known_error": "In our tests on over 100 crystals, our DFT code's and VASP's mean charges of an element differed by 0.01 e in the median, and by about 0.3 e at most, in perchlorates, where our DFT code's match a calculation with all the electrons."}, "notes": ["Sites are numbered by element in the order of the structure's list, and are given only where an element's atoms differ by 0.05 e or more.", "A Bader charge is not an oxidation state: in a salt it's usually smaller, and in an alloy it also counts how the atoms share the space.", "Our own script averages the atoms' charges, and gives any maximum of the density on a bond between two like atoms of a non-metal or metalloid to those atoms.", "The remaining notes are on the crystal's structure and ground state.", "The gap in r²SCAN+rVV10 is typically 20 to 30% too narrow, by our tests."], "structure": {"cell": {"a": 7.974, "b": 14.567, "c": 5.241, "beta": 90.87}, "sites": [["Tc", "4e", 0.1236, 0.1242, 0.1772], ["Tc", "4e", 0.375, 0.643, 0.9845], ["O", "4e", 0.0512, 0.5942, 0.4844], ["O", "4e", 0.1466, 0.0548, 0.4301], ["O", "4e", 0.2892, 0.1072, 0.9905], ["O", "4e", 0.3874, 0.5939, 0.7019], ["O", "4e", 0.3981, 0.5557, 0.1833], ["F", "4e", 0.1113, 0.2454, 0.2759], ["F", "4e", 0.1452, 0.6559, 0.9926], ["F", "4e", 0.3472, 0.7299, 0.3015], ["F", "4e", 0.409, 0.1884, 0.487]], "relaxed_in": "r²SCAN+rVV10", "starting_structure": "a measured one from the Crystallography Open Database"}, "values": {"mean_charges_e": {"Tc": 2.75, "O": -0.62, "F": -0.6}, "charges_of_unlike_sites_e": {"Tc1": 2.66, "Tc2": 2.85, "O1": -0.69, "O2": -0.68, "O3": -0.67, "O4": -0.52, "O5": -0.54, "F1": -0.59, "F2": -0.55, "F3": -0.7, "F4": -0.56}, "mean_basin_volumes_Å3": {"Tc": 9.4, "O": 15.9, "F": 13.5}}, "ground_state": {"method": "r²SCAN+rVV10", "program": "our DFT code", "energy_above_hull_meV_per_atom": 6, "magnetic_order": "none"}, "run_times": {"this_property": ["Our DFT code, r²SCAN+rVV10 single point with Bader charges (44 atoms, 72 k-points): 61 s on 16 vCPUs (AMD EPYC)."]}}